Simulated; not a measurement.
{"formula": "CaZnGe2N4", "space_group": "I-4", "property": "refractive index and optical absorption", "method": {"name": "r²SCAN by independent particles, moved to HSE06's gap, without excitons, local fields, phonons or spin–orbit coupling", "program": "dft", "known_error": "In our tests on 54 crystals with direct gaps over 1.2 eV, it missed the refractive index measured below the gap by 3% on average, while Abbe numbers were about a quarter too high, and absorption near the edge was often only half the measured."}, "notes": ["The onsets share the error of HSE06's gap. In our tests on 150 semiconductors to which it gave 1 to 4 eV, HSE06 missed the measured gap by 0.3 eV on average, and was up to about 1 eV too narrow in ionic ones.", "The remaining notes are on the crystal's structure and ground state.", "The gap in r²SCAN is typically 20 to 30% too narrow, by our tests."], "values": {"refractive_index_at_long_wavelengths": 2.27, "electronic_permittivity": 5.15, "refractive_index_at_589_nm": 2.35, "refractive_index_at_589_nm_by_polarisation": {"across c": 2.36, "along c": 2.32}, "birefringence_at_long_wavelengths": 0.046, "birefringence_at_589_nm": 0.04, "abbe_number": 20, "onset_of_direct_absorption_at_1_per_μm_eV": 3.15, "onset_above_band_gap_eV": 0.07, "onset_of_direct_absorption_at_10_per_μm_eV": 4.48, "direct_absorption_at_589_nm_per_μm": 0, "efficiency_of_an_ideal_solar_cell_0.5_μm_thick_by_direct_absorption_percent": 3.2}, "structure": {"cell": {"a": 4.967, "c": 8.058}, "sites": [["Ca", "2a", 0, 0, 0], ["Zn", "2c", 0, 0.5, 0.25], ["Ge", "2b", 0, 0, 0.5], ["Ge", "2d", 0, 0.5, 0.75], ["N", "8g", 0.192, 0.2313, 0.6361]], "relaxed_in": "r²SCAN", "starting_structure": "a calculated one from the Open Quantum Materials Database"}, "ground_state": {"method": "r²SCAN", "program": "dft", "energy_above_hull_meV_per_atom": 83, "magnetic_order": "none"}, "notes_on_the_results": {"notes": ["Every transition is moved up by 0.84 eV, which makes the least direct gap 3.08 eV, as in HSE06. That is also its band gap.", "The transition across r²SCAN's least direct gap, at Γ, is allowed: its Kane energy 2|p|²/m is 3.17 eV, as a mean over polarisations (0.00 across c and 9.5 along c).", "Some polarisation reaches 1 per μm at 3.08 eV, and at 3.25 eV all of them do, a spread of 0.16 eV. By axis, it is first reached at 3.25 eV across c and 3.08 eV along c.", "Up to 10 eV, the mean ε₂, smoothed by 0.1 eV, has peaks of 6.3 at 6.4 eV and 8.1 at 7.3 eV.", "Sunlight (AM1.5G) offers 1.5 mA/cm² above the band gap of 3.08 eV, of which a film 500 nm thick on a mirror, with no reflection at its front, absorbs 1.2. With only the radiative loss of a perfect absorber with that gap, a film's efficiency would be 3.2%."]}, "run_times": {"this_property": ["HSE06 single point with band energies (8 atoms, 5×5×5 k-mesh, bands at 4 k-points): 21 s on 16 vCPUs (AMD EPYC).", "r²SCAN single point with independent-particle optics, 2 runs (8 atoms, 6×6×6 k-mesh): 12 s (1 k-point for the optics, 17 empty bands) and 2.0 min (28 empty bands, k·p interpolation between the k-points) on 4 vCPUs (AMD EPYC).", "Together these used 14 vCPU-minutes."]}}